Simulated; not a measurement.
{"formula": "PrOCl", "space_group": "P4/nmm", "property": "elastic stiffness", "method": {"name": "r²SCAN, from the stresses under strains of about 1% with the atoms relaxed, at 0 K", "program": "our DFT code", "known_error": "In our tests of r²SCAN on semiconductors and insulators without moments, the bulk modulus was typically 6% from the measured one (167 crystals), and the shear modulus 4%, mostly too high (57)."}, "notes": ["The constants are the independent ones, in Voigt's notation, with x along a and y in the plane of a and b.", "The first three moduli are a polycrystal's, as Hill's means of Reuss's and Voigt's bounds, and they give the sound speeds and the Debye temperature. The hydrostatic bulk modulus is a single crystal's, in the limit of zero pressure. The minimum conductivity is Cahill's estimate of what vibrations alone would carry in the same solid fully disordered, at high temperature, and isn't the crystal's.", "An elastically stable crystal can still have unstable vibrations.", "With 4f held in the core, any softening from those electrons' order or their response to a strain is left out. In our tests on 19 such crystals of trivalent lanthanides, eight of them elements, the bulk modulus was typically 4% from the measured one.", "The remaining notes are on the crystal's structure and ground state.", "Pr is calculated as trivalent, with its 4f electrons held in the core, so their moment and levels are left out. Its PAW file is pslibrary's, regenerated with an added f projector that was set by agreement with VASP.", "Pr's filled 4f level can really lie above the anions' bands, and narrow the gap greatly.", "The gap in r²SCAN is usually too narrow, unless a real 4f level lies inside it."], "values": {"bulk_modulus_GPa": 82.4, "shear_modulus_GPa": 38.9, "young_modulus_GPa": 101, "poisson_ratio": 0.3, "elastically_stable": true, "elastic_constants_GPa": {"C11": 150, "C12": 51.5, "C13": 60.4, "C33": 104, "C44": 32.9, "C66": 58.9}, "density_g_per_cm3": 5.57, "hydrostatic_bulk_modulus_GPa": 81.4, "bulk_modulus_bounds_GPa": [81.4, 83.3], "shear_modulus_bounds_GPa": [37.2, 40.5], "universal_anisotropy_index": 0.46, "bulk_over_shear_modulus": 2.12, "young_moduli_along_x_y_z_GPa": [113, 113, 68.1], "linear_compressibilities_along_x_y_z_per_TPa": [3.18, 3.18, 5.9], "longitudinal_sound_speed_km_per_s": 4.91, "transverse_sound_speed_km_per_s": 2.64, "mean_sound_speed_km_per_s": 2.95, "debye_temperature_K": 328, "minimum_lattice_thermal_conductivity_W_per_m_K": 0.79}, "structure": {"origin_choice": 2, "cell": {"a": 4.092, "c": 6.847}, "sites": [["Pr", "2c", 0.25, 0.25, 0.175], ["O", "2a", 0.75, 0.25, 0], ["Cl", "2c", 0.25, 0.25, 0.6284]], "relaxed_in": "r²SCAN", "starting_structure": "a measured one from the Crystallography Open Database"}, "ground_state": {"method": "r²SCAN", "program": "our DFT code", "energy_above_hull_meV_per_atom": 0, "magnetic_order_without_4f_moments": "none"}, "run_times": {"this_property": ["Our DFT code, r²SCAN relaxation in a fixed cell for the elastic constants, 5 runs (6 atoms, 150 k-points): from 6 s (1 step) to 23 s (4 steps) on 4 vCPUs (AMD EPYC), summing to 80 s."]}}